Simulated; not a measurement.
{"about": "The threshold displacement energy is the least kinetic energy that one atom of a crystal has to be given for a defect to be left behind. It decides which ions and electrons damage the crystal in plasma etching, ion implantation and electron microscopy, and it depends strongly on the direction of the kick.", "case": "Se, bonded to 3 W, in WSe2 (2H structure), kicked in one direction (about 3° off the line of one of its bonds, away from that neighbour, 98° from pointing at a bonded neighbour)", "series": ["Displacing Se, bonded to 3 W, in WSe2 (2H structure), as the kick's direction (indexed in hexagonal axes) changes", "Displacing an atom X, bonded to 3 A, in crystals AX2 of the 2H structure, with the kick's direction fixed (about 3° off the line of one of its bonds, away from that neighbour, 98° from pointing at a bonded neighbour), as the crystal changes"], "method": "Born–Oppenheimer molecular dynamics in r²SCAN, in VASP (plane waves to 300 eV, the PAW files W_sv, Se, the Γ point alone, no spin, and Gaussian smearing of 0.1 eV), in a cell of 150 atoms at the lattice constants of r²SCAN+rVV10. One atom of the relaxed crystal is given the kick, and our own velocity Verlet integrator moves the atoms on VASP's forces. Friction on the half of the atoms that lie farthest from the kick stands in for the rest of the crystal. A trajectory ends once every atom is back on a site of its own element, though not necessarily its first one, or once the damage has stopped changing. What is left is then relaxed, and counts as damage if an atom is still out of place and the cell lies over 0.5 eV above the perfect one. The kick is raised in strides of 20%, or more while no atom gets far, and the first stride that leaves damage is halved. Where an atom first went over 1.8 bonds and came back, at under two thirds of the threshold, the kicks 9.5% on either side are tried too. This is the bulk crystal, in which the next layer stops an atom that would leave a monolayer.", "limits": "The nuclei are classical and start at rest, with no thermal or zero-point motion, which would blur the threshold. The electrons stay in their lowest state without spin, so excited states and doping play no part. The cell as a whole is neutral, though a vacancy and an interstitial in it can take opposite charges. Damage counts as lasting if it's still there at the end, however small the barrier to its healing, so much of it may not survive at room temperature. A stronger kick doesn't always leave more damage, and a narrow window of damage can be missed between the kicks that were tried, or below them.", "tests_of_the_method": "The cell's size, the friction and the rules for ending a trajectory were tested without DFT, on 180 thresholds in eight classical models of Si, diamond, SiC, GaN, CdTe, quartz and MgO, against longer runs in cells of about 4,000 atoms with no friction, and with the damage relaxed in both. Of the thresholds for any damage, 60% were the same and 86% within 20%, but 8% differed by over a factor of 1.5, and those for a vacancy and an interstitial did about as well. In the same models a search in steps of 9.5% found a lower window of damage in a tenth of the cases, a median 30% lower. The PAW files' errors at short range are from two free atoms' energy in r²SCAN, in VASP at 400 eV, less that with all electrons, in PySCF. Of 24 relaxed vacancy–interstitial pairs that were drawn at random (in Al2O3, AlN, GaAs, Ge, MgO, Si3N4, SiC, SiGe, SiO2), and run for 0.5 ps at about 250 K, 24 lasted. ", "lab_check": "In crystals of this sort these thresholds haven't been checked against measurements. In oxides, the same method's least thresholds for O came out 60% and 72% under two measured ones.", "crystal_in_r²SCAN": {"name": "WSe2 (2H structure)", "axes_in_which_directions_are_indexed_Å": {"a": [3.305, 0.0, 0.0], "b": [-1.653, 2.863, 0.0], "c": [0.0, 0.0, 13.18]}, "volume_per_atom_Å³": 20.78, "masses_Da": {"W": 183.84, "Se": 78.97}, "shortest_distance_between_the_supercell's_images_Å": 15.8, "the_struck_atom's_bonds_Å": {"W": [2.53, 2.53, 2.53]}, "note": "The cell, and so its axes and volume, are r²SCAN+rVV10's.", "the_struck_atom's_Bader_charge": -0.55, "mean_Bader_charges": {"W": 1.09, "Se": -0.55}}, "direction": {"name": "about 3° off the line of one of its bonds, away from that neighbour, 98° from pointing at a bonded neighbour", "unit_vector": [0.644, 0.339, -0.686], "atoms_near_its_line": [{"element": "Se", "ahead_Å": 2.13, "aside_Å": 2.53}, {"element": "Se", "ahead_Å": 2.88, "aside_Å": 2.44}, {"element": "Se", "ahead_Å": 2.98, "aside_Å": 2.33}]}, "threshold_displacement_energy_in_r²SCAN": {"for_any_lasting_damage": {"eV": 10.4, "between_eV": [9.95, 10.9]}, "for_a_vacancy_and_an_interstitial": {"eV": 10.4, "between_eV": [9.95, 10.9]}, "about": "Each is the middle of the two kicks that it lies between. The second needs an empty site: one that is left over when as many sites as possible are each given an atom of their own, within 0.8 of their shortest bond, or 0.65 for an atom of another element that has a nearer site. The second is usually sought up to three times the first, or 153 eV. The first also counts switched bonds and swapped atoms, if they cost over 0.5 eV. Either counts damage among any of the crystal's elements, and not only the struck one."}, "kicks_tried_in_r²SCAN": [{"kick_eV": 6.91, "outcome": "no damage: the crystal healed", "farthest_move_of_the_struck_atom_Å": 1.86, "most_kinetic_energy_of_another_atom_eV": 2.1, "fs": 251, "steps": 52, "drift_in_energy_as_percent_of_the_kick": 1.1}, {"kick_eV": 8.29, "outcome": "no damage: the crystal healed", "farthest_move_of_the_struck_atom_Å": 2.38, "most_kinetic_energy_of_another_atom_eV": 2.8, "fs": 317, "steps": 65, "drift_in_energy_as_percent_of_the_kick": 1.2}, {"kick_eV": 9.95, "outcome": "no damage: the crystal healed", "farthest_move_of_the_struck_atom_Å": 2.82, "most_kinetic_energy_of_another_atom_eV": 3.1, "fs": 358, "steps": 76, "drift_in_energy_as_percent_of_the_kick": 0.7}, {"kick_eV": 10.9, "outcome": "damage (empty sites: 1 Se; atoms between sites or sharing one: 1 Se)", "farthest_move_of_the_struck_atom_Å": 6.73, "most_kinetic_energy_of_another_atom_eV": 0.3, "stored_energy_eV": 6.85, "fs": 1273, "steps": 185, "drift_in_energy_as_percent_of_the_kick": -2.5}, {"kick_eV": 11.9, "outcome": "damage (empty sites: 1 Se; atoms between sites or sharing one: 1 Se)", "farthest_move_of_the_struck_atom_Å": 5.97, "most_kinetic_energy_of_another_atom_eV": 0.5, "stored_energy_eV": 6.84, "fs": 952, "steps": 144, "drift_in_energy_as_percent_of_the_kick": -2.3}], "course_of_the_weakest_damaging_kick_in_r²SCAN": {"kick_eV": 10.9, "columns": ["fs", "the struck atom's distance from its site, Å", "its kinetic energy, eV", "the cell's potential energy, eV"], "rows": [[7.4, 0.38, 10.22, 0.69], [9.65, 0.49, 9.84, 1.06], [14.29, 0.71, 8.96, 1.93], [19.17, 0.93, 7.98, 2.89], [27.08, 1.27, 6.45, 4.36], [42.52, 1.82, 4.22, 6.43], [61.47, 2.37, 2.79, 7.76], [95.54, 2.98, 0.59, 9.54], [140.54, 3.19, 0.53, 9.11], [208.04, 3.78, 0.64, 8.31], [313.04, 4.71, 0.17, 8.86], [463.04, 5.28, 0.18, 8.44], [695.54, 5.88, 0.06, 8.35], [1040.54, 6.17, 0.06, 7.81]], "highest_potential_energy": {"eV": 9.54, "as_percent_of_the_kick": 88, "fs": 95.5, "the_struck_atom's_distance_from_its_site_Å": 2.98}, "most_kinetic_energy_of_another_atom": {"element": "Se", "eV": 0.29, "fs": 155.5}, "closest_approaches_Å": {"Se–Se": 2.12, "Se–W": 2.31, "W–W": 2.97}, "error_of_the_PAW_files_for_two_free_atoms_that_close_as_percent_of_the_kick": {"Se–Se": -0.1, "Se–W": 0.1}}, "what_it_leaves_in_r²SCAN": {"kick_eV": 10.9, "the_struck_atom_ends": "between sites, 6.4 Å from its start", "empty_sites": [{"element": "Se", "from_the_struck_atom's_site_Å": 0.0}], "atoms_out_of_place": 1, "those_atoms": [{"atom": "the struck Se (number 2)", "moved_Å": 6.44, "nearest_site": "Se", "from_that_site_Å": 1.88, "from_the_nearest_empty_site_or_its_periodic_image_Å": 6.44, "neighbours_Å": [["Se", 2.32], ["Se", 2.33]]}], "atoms_that_took_a_like_atom's_site": 0, "stored_energy_eV": 6.85, "stored_as_percent_of_the_kick": 63}, "energies_by_method": {"about": "Single points in VASP, without spin, on the r²SCAN structures from the kick of 10.9 eV, each less the perfect cell's energy in the same method. They show how far the methods agree on the energies behind the threshold, and aren't thresholds themselves.", "potential_energy_of_its_highest_frame": {"r²SCAN": {"eV": 9.54}, "PBEsol": {"eV": 8.81, "percent_over_r²SCAN": -7.7}, "RPBE": {"eV": 9.17, "percent_over_r²SCAN": -3.9}, "HSE06": {"eV": 9.63, "percent_over_r²SCAN": 0.9}, "with_other_settings": {"r²SCAN on four k-points": {"eV": 9.52, "percent_over_r²SCAN": -0.2}}, "the_methods_agree_on_its_sign": true}, "energy_stored_in_the_relaxed_damage": {"r²SCAN": {"eV": 6.85}, "PBEsol": {"eV": 6.26, "percent_over_r²SCAN": -8.7}, "RPBE": {"eV": 6.66, "percent_over_r²SCAN": -2.8}, "HSE06": {"eV": 6.88, "percent_over_r²SCAN": 0.5}, "with_other_settings": {"r²SCAN on four k-points": {"eV": 6.85, "percent_over_r²SCAN": 0.0}}, "the_methods_agree_on_its_sign": true}, "spin": "In r²SCAN, a start from parallel moments on the atoms around the damage finds no lower state with spin."}, "projectiles_from_r²SCAN's_threshold_for_any_damage": {"about": "The least energy with which each could hand a free atom of this element 10.4 eV, in one head-on collision. These aren't a real ion's thresholds: it loses energy on its way in and pushes on several atoms at once, but in a compound can hand on more by way of another element's atom.", "ions_eV": {"H": 209.0, "He": 56.6, "B": 24.5, "F": 16.6, "Ar": 11.7, "As": 10.4, "Xe": 11.1}, "electron_keV": 291.0}, "structures": {"about": "Lengths are in Å, positions are Cartesian, and atoms are counted from 0.", "primitive_cell": {"symbols": ["W", "W", "Se", "Se", "Se", "Se"], "cell": [[3.3054, 0.0, 0.0], [-1.6527, 2.8625, 0.0], [0.0, 0.0, 13.1797]], "positions": [[0.0, 1.9084, 3.2949], [1.6527, 0.9542, 9.8848], [0.0, 1.9084, 8.2177], [1.6527, 0.9542, 4.962], [1.6527, 0.9542, 1.6278], [0.0, 1.9084, 11.5519]]}, "struck_atom_of_the_primitive_cell": 2, "supercell_in_primitive_vectors": [[3, 2, -1], [2, 3, 1], [5, 0, 0]], "struck_atom_of_the_supercell": {"number": 2, "starts_at": [0.0, 1.908, 8.22]}, "supercell_after_the_kick_of_10.9_eV": {"symbols": ["W", "W", "Se", "Se", "Se", "Se", "W", "W", "Se", "Se", "Se", "Se", "W", "W", "Se", "Se", "Se", "Se", "W", "W", "Se", "Se", "Se", "Se", "W", "W", "Se", "Se", "Se", "Se", "W", "W", "Se", "Se", "Se", "Se", "W", "W", "Se", "Se", "Se", "Se", "W", "W", "Se", "Se", "Se", "Se", "W", "W", "Se", "Se", "Se", "Se", "W", "W", "Se", "Se", "Se", "Se", "W", "W", "Se", "Se", "Se", "Se", "W", "W", "Se", "Se", "Se", "Se", "W", "W", "Se", "Se", "Se", "Se", "W", "W", "Se", "Se", "Se", "Se", "W", "W", "Se", "Se", "Se", "Se", "W", "W", "Se", "Se", "Se", "Se", "W", "W", "Se", "Se", "Se", "Se", "W", "W", "Se", "Se", "Se", "Se", "W", "W", "Se", "Se", "Se", "Se", "W", "W", "Se", "Se", "Se", "Se", "W", "W", "Se", "Se", "Se", "Se", "W", "W", "Se", "Se", "Se", "Se", "W", "W", "Se", "Se", "Se", "Se", "W", "W", "Se", "Se", "Se", "Se", "W", "W", "Se", "Se", "Se", "Se"], "cell": [[6.6108, 5.7251, -13.1797], [1.6527, 8.5876, 13.1797], [16.5269, 0.0, 0.0]], "positions": [[-0.02, 1.91, 3.25], [1.57, 1.0, 10.03], [5.77, 4.27, 6.6], [1.67, 0.99, 4.9], [1.61, 0.93, 1.58], [0.0, 1.89, 11.75], [3.3, 1.92, 3.18], [4.96, 0.94, 10.01], [3.24, 1.93, 8.38], [4.97, 1.0, 4.85], [4.9, 0.9, 1.5], [3.28, 1.81, 11.72], [1.62, 4.77, 3.17], [3.21, 3.74, 10.14], [1.65, 4.65, 8.37], [3.31, 3.85, 4.78], [3.22, 3.79, 1.45], [1.56, 4.77, 11.71], [6.6, 1.82, 3.09], [8.29, 0.92, 10.0], [6.63, 1.93, 8.41], [8.23, 0.98, 4.86], [8.31, 0.9, 1.51], [6.64, 1.81, 11.73], [4.88, 4.81, 3.03], [6.68, 3.76, 10.16], [4.92, 4.75, 8.71], [6.62, 3.81, 4.49], [6.63, 3.8, 1.44], [4.94, 4.77, 11.77], [3.29, 7.65, 3.18], [4.97, 6.75, 10.1], [3.34, 7.57, 8.32], [4.93, 6.64, 4.79], [4.93, 6.76, 1.47], [3.25, 7.68, 11.67], [9.91, 1.91, 3.21], [11.61, 0.93, 9.92], [9.92, 1.91, 8.31], [11.54, 0.97, 4.92], [11.59, 0.94, 1.6], [9.98, 1.87, 11.63], [8.34, 4.82, 3.09], [9.96, 3.8, 10.01], [8.26, 4.72, 8.41], [9.87, 3.83, 4.87], [9.99, 3.8, 1.51], [8.36, 4.78, 11.73], [6.6, 7.63, 3.19], [8.28, 6.66, 10.01], [6.6, 7.58, 8.34], [8.23, 6.64, 4.86], [8.28, 6.75, 1.51], [6.67, 7.68, 11.68], [4.94, 10.5, 3.27], [6.63, 9.54, 9.94], [4.98, 10.48, 8.26], [6.59, 9.5, 4.91], [6.61, 9.59, 1.6], [4.97, 10.51, 11.57], [13.22, 1.91, 3.28], [15.0, 1.01, 9.98], [13.33, 1.89, 8.28], [14.88, 0.97, 4.95], [14.86, 0.94, 1.61], [13.27, 1.87, 11.6], [11.57, 4.76, 3.25], [13.27, 3.78, 9.94], [11.59, 4.73, 8.29], [13.21, 3.82, 4.94], [13.23, 3.81, 1.6], [11.64, 4.78, 11.61], [9.9, 7.64, 3.26], [11.6, 6.66, 9.92], [9.9, 7.59, 8.28], [11.54, 6.67, 4.93], [11.58, 6.69, 1.61], [9.97, 7.65, 11.59], [8.25, 10.5, 3.29], [9.93, 9.54, 9.9], [8.27, 10.51, 8.26], [9.9, 9.53, 4.95], [9.91, 9.57, 1.62], [8.3, 10.51, 11.57], [6.6, 13.36, 3.3], [8.28, 12.43, 9.92], [6.67, 13.44, 8.26], [8.26, 12.41, 4.96], [8.24, 12.41, 1.63], [6.62, 13.38, 11.58], [14.86, 4.77, 3.27], [16.53, 3.69, 10.03], [14.95, 4.66, 8.29], [16.55, 3.83, 4.9], [16.47, 3.8, 1.57], [14.9, 4.76, 11.61], [13.21, 7.63, 3.29], [14.9, 6.64, 9.9], [13.24, 7.59, 8.23], [14.88, 6.67, 4.94], [14.85, 6.69, 1.61], [13.25, 7.63, 11.55], [11.56, 10.5, 3.3], [13.24, 9.53, 9.87], [11.57, 10.51, 8.22], [13.21, 9.54, 4.96], [13.21, 9.54, 1.63], [11.59, 10.49, 11.54], [9.9, 13.36, 3.28], [11.57, 12.41, 9.9], [9.89, 13.47, 8.28], [11.57, 12.43, 4.94], [11.54, 12.39, 1.62], [9.93, 13.35, 11.6], [16.51, 7.64, 3.26], [18.18, 6.65, 9.97], [16.57, 7.58, 8.25], [18.19, 6.66, 4.87], [18.13, 6.71, 1.55], [16.51, 7.64, 11.57], [14.87, 10.5, 3.29], [16.54, 9.53, 9.89], [14.89, 10.49, 8.22], [16.52, 9.54, 4.94], [16.51, 9.55, 1.62], [14.88, 10.47, 11.55], [13.2, 13.37, 3.25], [14.89, 12.39, 9.91], [13.23, 13.4, 8.27], [14.86, 12.43, 4.92], [14.87, 12.39, 1.61], [13.23, 13.3, 11.59], [18.17, 10.5, 3.27], [19.84, 9.53, 9.93], [18.21, 10.48, 8.23], [19.82, 9.51, 4.92], [19.82, 9.59, 1.58], [18.18, 10.49, 11.56], [16.53, 13.36, 3.25], [18.2, 12.39, 9.9], [16.54, 13.38, 8.26], [18.16, 12.41, 4.94], [18.19, 12.4, 1.61], [16.55, 13.29, 11.59], [19.83, 13.36, 3.28], [21.51, 12.41, 9.89], [19.85, 13.36, 8.23], [21.47, 12.4, 4.96], [21.48, 12.42, 1.62], [19.85, 13.34, 11.56]]}}, "run_times": ["r²SCAN+rVV10 relaxation of the crystal's own cell in VASP (6 atoms): 767 s on 16 vCPUs (AMD EPYC).", "r²SCAN relaxation in VASP (150 atoms): 704 s on 32 vCPUs (AMD EPYC).", "a leg of a r²SCAN trajectory in VASP, 5 runs (150 atoms): 2,612 to 5,675 s each on 32 vCPUs (AMD EPYC, Intel Xeon).", "r²SCAN relaxation after a trajectory, in VASP, 2 runs (150 atoms): 508 to 1,183 s each on 32 vCPUs (AMD EPYC, Intel Xeon).", "single points in VASP (r²SCAN, PBEsol, RPBE), 3 runs (150 atoms): 277 to 399 s each on 32 vCPUs (AMD EPYC, Intel Xeon).", "single point in VASP (r²SCAN), 4 runs (150 atoms): 500 to 999 s each on 32 vCPUs (AMD EPYC).", "single points in VASP (r²SCAN, HSE06), 3 runs (150 atoms): 3,121 to 3,849 s each on 32 vCPUs (AMD EPYC, Intel Xeon).", "r²SCAN single point in VASP, with Bader's charges by critic2 (150 atoms): 245 s on 32 vCPUs (AMD EPYC)."]}